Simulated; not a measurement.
{"material": "amorphous Si₇₅Ba₂₅ oxynitride with 53% N", "family": "silicate glasses and oxynitrides", "design": {"base": "Si", "second": "Ba", "second_percent": 25, "third": null, "third_percent": 0, "fourth": null, "fourth_percent": 0, "nitrogen": 53}, "nominal_atomic_percent": {"Ba": 10.49, "N": 30.76, "O": 27.28, "Si": 31.47}, "method": "One cell of this glass, which learned potentials quenched from the melt and DFT then relaxed. One cell's values scatter about the glass's. Springs kept the hot anions from pairing. So fast a quench leaves more disorder than a real glass has, and the composition may really crystallise or unmix. VASP then calculated the cells in r²SCAN+rVV10 at one k-point, without spin. A cell counts as relaxed if no force is over 0.15 eV/Å. A learned potential proposes how the ions follow a strain or a field, and directions in which it slides are pinned. That can leave one cell's modulus a fifth too high. The moduli are Voigt's averages, an upper bound. Neighbours are counted within 1.32 times the cation's usual distance to its three nearest anions, and their means are over the cations. The mean bond length averages each kind of bond's median. The formation energy is from the elements' crystals and molecules, whose runs had their own cutoff and k-meshes, with no correction. The electrons' responses are plain r²SCAN's. The spectrum is of independent electrons on a finer mesh, with the empty bands raised by HSE06's shift. Tauc's line is fitted where α is 30,000 to 200,000 per cm, and no gap is given where it ends well below the cells' lowest transitions. The index is at 633 nm, from ε∞ in a finite field, with that spectrum's dispersion.", "check_against_measurements": {"summary": "Against measurements on dense films and bulk glasses of oxides and oxynitrides, this method's mean error, and its root-mean-square error in a change, were: density 1% low and 5% (45 cases); Young's modulus 18% low and 21% (29 cases); index 1% high and 3% (34 cases); dielectric constant κ 3% low and 37% (76 cases); Tauc gap 13% low and 23% (31 cases, and 1 with no value). Over amorphous materials of all sorts, they were 1% high and 2% for 50 bond lengths, and 1% high and 13% for 53 coordination numbers. No formation energy or thermal conductivity was compared.", "properties": {"density": {"bar": "met", "least_change_taken_as_resolved": "12%"}, "Young's modulus": {"bar": "missed, with an error in a change of 21% (23% among films), against a bar of 11% and 64% for predicting no change", "least_change_taken_as_resolved": "26%"}, "refractive index": {"bar": "missed, with an error in a change of 4.1% among films, against a bar of 3.5% and 19% for predicting no change", "least_change_taken_as_resolved": "7%"}, "dielectric constant κ": {"bar": "missed, with an error in a change of 37% (45% among films), against a bar of 15% and 90% for predicting no change", "least_change_taken_as_resolved": "57%"}, "Tauc gap": {"bar": "missed, with an error in a change of 23%, against a bar of 9% and 39% for predicting no change", "least_change_taken_as_resolved": "26%"}, "mean bond length": {"bar": "missed, with an error in a change of 2.7% among films, against a bar of 2% and 22% for predicting no change", "least_change_taken_as_resolved": "4%"}, "mean coordination number": {"bar": "missed, with an error in a change of 13% (15% among films), against a bar of 10% and 69% for predicting no change", "least_change_taken_as_resolved": "17%"}}}, "atoms_in_the_cell": {"Ba": 10, "N": 30, "O": 27, "Si": 31}, "density_g_per_cm3": 3.681, "youngs_modulus_gpa": 93.953, "mean_coordination": 4.683, "mean_bond_length_angstrom": 2.118, "formation_energy_ev_per_atom": -2.002, "static_dielectric_constant": 10.855, "refractive_index": 1.851, "tauc_gap_ev": 4.298, "bulk_modulus_gpa": 75.725, "shear_modulus_gpa": 36.326, "electronic_dielectric_constant": 3.328, "hse06_gap_between_levels_at_gamma_ev": 2.896, "failures": [], "structure_from_the_learned_potential": {"cubic_cell_side_angstrom": 11.201, "positions_angstrom": {"Ba": [[2.424, 6.14, 4.036], [8.758, 4.44, 7.89], [5.493, 3.004, 2.087], [3.281, 1.064, 4.855], [2.437, 2.811, 10.811], [5.205, 3.388, 7.512], [10.581, 0.319, 8.608], [3.251, 6.657, 0.511], [0.765, 4.374, 6.51], [9.58, 2.924, 0.87]], "N": [[5.693, 0.472, 7.749], [8.456, 0.38, 1.038], [9.614, 5.497, 2.44], [7.445, 9.527, 6.576], [3.36, 9.876, 3.312], [2.236, 5.42, 9.365], [0.267, 8.878, 6.777], [1.128, 10.072, 1.582], [7.378, 7.272, 1.938], [5.403, 4.99, 5.315], [7.237, 3.15, 5.793], [2.252, 6.933, 6.984], [7.659, 9.051, 11.079], [7.721, 9.921, 3.492], [10.439, 0.673, 2.807], [6.656, 4.914, 9.182], [7.489, 4.627, 0.68], [5.899, 6.788, 10.729], [4.193, 10.363, 9.862], [5.229, 10.311, 5.22], [6.092, 0.321, 10.85], [0.933, 2.637, 4.373], [0.962, 4.199, 1.86], [9.763, 9.161, 2.138], [1.869, 1.286, 2.186], [4.402, 7.582, 4.903], [7.324, 7.787, 8.628], [0.784, 7.151, 1.944], [7.517, 0.543, 5.155], [4.793, 6.343, 7.791]], "O": [[9.238, 7.383, 6.834], [9.828, 8.759, 8.984], [8.302, 10.653, 9.466], [8.586, 5.203, 5.153], [3.211, 3.475, 3.222], [8.964, 7.503, 4.114], [3.741, 0.009, 1.035], [2.62, 9.453, 5.708], [8.905, 1.759, 7.425], [9.745, 10.034, 5.289], [0.535, 8.871, 3.989], [4.858, 9.116, 7.579], [11.093, 5.893, 4.823], [3.44, 7.78, 9.444], [5.511, 0.824, 3.143], [0.116, 1.081, 0.059], [4.282, 1.915, 9.501], [11.009, 6.489, 8.478], [2.282, 9.578, 8.176], [5.275, 8.997, 0.937], [4.758, 4.431, 0.088], [11.098, 5.633, 11.079], [6.788, 6.938, 6.151], [7.118, 4.726, 3.24], [11.158, 3.941, 9.071], [9.704, 1.978, 5.054], [0.592, 0.122, 5.23]], "Si": [[7.895, 5.556, 2.005], [3.964, 9.169, 4.697], [5.194, 6.532, 5.951], [0.272, 8.725, 2.331], [9.647, 5.989, 4.173], [3.751, 9.239, 8.776], [1.69, 3.005, 2.887], [6.118, 6.538, 8.976], [7.627, 10.829, 11.024], [0.113, 9.726, 5.271], [2.642, 10.76, 2.154], [7.002, 4.553, 4.912], [6.224, 5.02, 10.846], [10.479, 7.859, 7.754], [0.535, 5.388, 9.568], [6.298, 11.101, 4.109], [8.287, 1.878, 5.914], [6.554, 7.969, 0.567], [8.201, 10.217, 5.235], [8.256, 8.95, 9.505], [11.017, 1.382, 4.337], [1.955, 8.567, 6.9], [0.478, 0.489, 1.524], [4.862, 10.425, 0.208], [3.132, 6.498, 8.354], [9.142, 10.785, 2.318], [5.129, 0.563, 9.321], [8.405, 8.346, 2.851], [0.053, 5.65, 1.585], [7.701, 7.917, 6.969], [5.821, 10.275, 6.862]]}}, "structure_relaxed_by_dft": {"cubic_cell_side_angstrom": 11.178, "positions_angstrom": {"Ba": [[2.375, 6.214, 4.015], [8.769, 4.515, 7.806], [5.512, 2.972, 2.079], [3.283, 1.097, 4.892], [2.44, 2.78, 10.828], [5.243, 3.362, 7.518], [10.527, 0.365, 8.631], [3.232, 6.595, 0.51], [0.837, 4.324, 6.472], [9.555, 2.928, 0.842]], "N": [[5.695, 0.463, 7.722], [8.424, 0.392, 1.039], [9.593, 5.5, 2.438], [7.446, 9.499, 6.552], [3.366, 9.863, 3.293], [2.229, 5.369, 9.346], [0.279, 8.827, 6.742], [1.117, 10.078, 1.584], [7.358, 7.271, 1.926], [5.369, 4.963, 5.31], [7.212, 3.126, 5.726], [2.245, 6.895, 6.971], [7.629, 9.05, 11.045], [7.714, 9.909, 3.474], [10.393, 0.69, 2.837], [6.661, 4.912, 9.153], [7.492, 4.628, 0.666], [5.878, 6.773, 10.71], [4.171, 10.328, 9.846], [5.222, 10.289, 5.214], [6.061, 0.356, 10.808], [0.936, 2.639, 4.374], [0.964, 4.206, 1.869], [9.739, 9.153, 2.128], [1.857, 1.296, 2.213], [4.413, 7.569, 4.886], [7.316, 7.77, 8.612], [0.773, 7.147, 1.909], [7.536, 0.541, 5.131], [4.783, 6.317, 7.772]], "O": [[9.223, 7.343, 6.815], [9.811, 8.755, 8.948], [8.276, 10.648, 9.436], [8.555, 5.181, 5.13], [3.226, 3.478, 3.216], [8.942, 7.492, 4.11], [3.722, 0.057, 1.029], [2.615, 9.412, 5.677], [8.761, 1.804, 7.517], [9.755, 10.03, 5.277], [0.539, 8.831, 3.962], [4.867, 9.077, 7.575], [11.066, 5.869, 4.838], [3.428, 7.734, 9.431], [5.496, 0.807, 3.133], [0.105, 1.112, 0.077], [4.187, 1.883, 9.397], [10.981, 6.463, 8.472], [2.287, 9.546, 8.149], [5.269, 9.015, 0.94], [4.766, 4.394, 0.076], [11.055, 5.573, 11.045], [6.778, 6.896, 6.152], [7.073, 4.757, 3.217], [11.122, 3.897, 9.007], [9.758, 1.923, 5.233], [0.651, 0.115, 5.214]], "Si": [[7.878, 5.56, 1.991], [3.969, 9.156, 4.675], [5.176, 6.506, 5.942], [0.265, 8.719, 2.304], [9.623, 5.976, 4.169], [3.747, 9.196, 8.766], [1.695, 3.018, 2.894], [6.104, 6.529, 8.953], [7.594, 10.831, 10.992], [0.147, 9.7, 5.253], [2.633, 10.77, 2.159], [6.967, 4.542, 4.883], [6.226, 5.006, 10.811], [10.467, 7.833, 7.732], [0.528, 5.341, 9.535], [6.296, 11.076, 4.107], [8.254, 1.867, 5.961], [6.53, 7.966, 0.561], [8.21, 10.186, 5.211], [8.239, 8.942, 9.479], [11.004, 1.375, 4.368], [1.96, 8.53, 6.88], [0.46, 0.512, 1.546], [4.842, 10.435, 0.21], [3.127, 6.453, 8.336], [9.106, 10.772, 2.322], [5.089, 0.552, 9.276], [8.391, 8.331, 2.84], [0.044, 5.64, 1.577], [7.691, 7.891, 6.954], [5.822, 10.234, 6.85]]}}, "run_times": ["melt and quench on the learned potential PET-MAD-S 1.6 (with VASP's single points, to correct its pressure), 6 runs (97 to 102 atoms): 7,676 to 8,252 s each on 4 vCPUs (AMD EPYC).", "r²SCAN+rVV10 relaxation in VASP, 6 runs (97 to 102 atoms): 496 to 1,574 s each on 16 vCPUs (AMD EPYC, Intel Xeon).", "r²SCAN response to a field in VASP, 4 runs (98 to 102 atoms): 868 to 1,337 s each on 16 vCPUs (AMD EPYC, Intel Xeon).", "r²SCAN+rVV10 force constants in VASP, 4 runs (98 to 102 atoms): 473 to 719 s each on 16 vCPUs (AMD EPYC, Intel Xeon).", "r²SCAN+rVV10 elastic constants in VASP, 6 runs (97 to 102 atoms): 688 to 1,745 s each on 16 vCPUs (AMD EPYC, Intel Xeon).", "HSE06 levels in VASP, 4 runs (98 to 102 atoms): 181 to 279 s each on 16 vCPUs (AMD EPYC, Intel Xeon).", "r²SCAN optical spectrum in VASP, 4 runs (98 to 102 atoms): 678 to 1,194 s each on 16 vCPUs (AMD EPYC, Intel Xeon)."]}